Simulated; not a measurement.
{"what": "the F 1s, Zr 3d, Ti 2p and O 1s XPS lines at a defect", "defect": "interstitial F", "place": "1.1 Å from the electrode's outer plane at interface 1", "stack": "orthorhombic Hf₀.₅Zr₀.₅O₂ between TiN(111) electrodes", "series": ["XPS lines: Interstitials at interface 1, in a stack of orthorhombic Hf₀.₅Zr₀.₅O₂ between TiN(111) electrodes, by the element", "XPS lines: Interstitial F at the interface, for orthorhombic Hf₀.₅Zr₀.₅O₂ between electrodes, by the electrode"], "model": "The clean cell has 356 atoms and an area of 160 Å², with sides of 15.2 and 10.5 Å. It repeats the electrode and the oxide with no vacuum, so it's a shorted capacitor with two interfaces, whose outer planes of metal are 17.9 Å apart. The electrode is 7 atomic planes of rock-salt TiN(111), ending in Ti. It's strained by +1.6% and +1.3% in the plane, to fit the oxide, which has r²SCAN's lattice. The oxide has its exact formula, with no further oxygen for the electrode. Its interior is polarised across the layers, from interface 2 towards interface 1, and its planes of Hf and Zr alternate. From interface 1 to 2, its planes of 12 cations have 12, 24, 24, 24, 24, 24 and 12 O atoms before, between and after them. The learned potential PET-MAD annealed its faces from 2200 K, with springs that kept the electrode whole and the layers from mixing. r²SCAN took the lowest of 3 such stacks, tried 28 local disturbances on it (none of the last round lowered it by over 0.06 eV), and relaxed its atoms and period. It is one model, and a real interface has many structures.", "method": "XPS binding energies by ΔSCF in VASP 6.6.1, with plane waves to 420 eV and PAW potentials, in the meta-GGA r²SCAN, the meta-GGA LAK and the GGA PBEsol, each self-consistent. A binding energy is the total energy with one core electron taken from one atom, less the ground state's, with the atoms held. The valence electrons relax about the hole. The hole is spherical and has no spin, and the other core electrons are frozen, so there are no multiplets, spin–orbit splittings, satellites or widths. The structures were relaxed beforehand in our DFT code's r²SCAN. The runs have the one k-point (¼, ¼, 0), 0.2 eV of Gaussian smearing and no spin. The electron goes to the Fermi level, so the cell stays neutral. The hole's periodic images are removed by this study's own model of a Gaussian charge between grounded plates, with the oxide's calculated optical permittivity. The metal's electrons screen the hole, partly on its own atom, whose gain is counted in the bands within about 1 eV of the Fermi level. Holes are made only in the metal and within about 5.5 Å of it, since in so small a cell a further one and its images can pull the oxide's conduction band down to the Fermi level. The defect has the lowest form that a search found near its site, from starts that were built by rule or proposed by learned potentials. It's named as it was built, and its bonds show what it became. Only a few of the added and near atoms have a hole. Most near ones were picked for a bond to an added atom or for the largest change of their potential in our DFT code, so they aren't typical. The Fermi level sets its charge. Its own images are removed by that model too, with the static permittivity and a charge that is fitted to the far atoms' levels. The PAW files are F, Hf_sv_GW, N, O, Ti_sv and Zr_sv. Where mixing didn't settle, a run went on by direct minimisation, and any error from FEXCP is that first try's.", "known_errors": "Against measurements, this study's HSE06 values (r²SCAN's at metals) were off on average by 0.32 eV (28.4%) in 55 shifts of atoms at interfaces or defects (with the right sign in 50 of the 51 of 0.3 eV or more), 0.33 eV (12.1%) in 16 shifts between layers (with the right sign in 16 of the 16 of 0.3 eV or more) and 0.42 eV (42% of a typical shift of 1 eV) in 38 lines counted from another element's or from a metal's Fermi level. Our marks are 25% with nine right signs in ten for each of the first two groups, and 0.5 eV for the third. By those, the first misses. Without GeO₂'s values, whose miss led us to change Ge's PAW file, the first group was 0.29 eV (26.6%) off, and the first misses. 49 more measured values have no calculated one. A measured peak's assignment to a bonding is itself often inferred, and some were measured on another shell, as Ga's and Ge's 3d. Of the shifts in the first two groups, O's 12 were 0.50 eV (32.1%) off. As a test of the frozen core, HSE06's shifts between gas molecules were set against all-electron ΔSCF in PySCF: F 1s was, on average over 9 shifts, 0.05 eV (3%) off, mostly too large; Zr 3d was, in one shift, 0.09 eV (4%) too large; Ti 2p was, in one shift, 0.29 eV (7%) too large; O 1s was, on average over 15 shifts, 0.02 eV (1%) off. The oxide's binding energies include this model's interface dipole, and are probably too high: against 18 measurements, such stacks' barriers for electrons in our DFT code's HSE06 were 0.8 eV off on average (25%) with oxidised interfaces and 1.3 eV (42%) with stoichiometric ones, mostly too low. In r²SCAN, in two stacks on Ru, a 4 × 4 mesh of k-points lowered the metal's line by 0.12 to 0.13 eV, which can be most of a metal atom's shift, and six of the oxide's by up to 0.06 eV (6% of a shift of 1 eV). In four stacks, twice the area moved eight of the oxide's lines by −0.07 to +0.12 eV. It raised most those whose hole draws part of an electron into the oxide, as happens where the barrier is low. ", "notes": ["No value is given where the hole and its periodic images pull an empty level of the oxide down to the Fermi level, and so draw electrons from the metal, which sudden photoemission need not do. That is so in r²SCAN, LAK and PBEsol for Zr302 in the clean stack, Zr298 in the clean stack, Zr308 in the clean stack, O173 in the clean stack, O169 in the clean stack and O169 with the defect.", "A hole within 3.5 Å of the metal can take much of an electron from it. Its value is then that of this well-screened state, which lies up to about 1 eV under the poorly screened one, may hold only part of the line's intensity, and doesn't count in a mean line. That is so in r²SCAN, LAK and PBEsol for Zr160 in the clean stack and Zr160 with the defect.", "With spin, our DFT code's r²SCAN gives some of the clean stack's atoms moments of up to 0.3 μB, which these runs lack."], "conventions": "A shift is positive where the binding energy is higher, and counts from a layer's mean line in the clean stack: Zr 3d and O 1s from that of the orthorhombic Hf₀.₅Zr₀.₅O₂ and Ti 2p from that of the electrode. A mean line is that of the layer's regular inner atoms, with their mean initial state and the mean screening of up to three of them. In the oxide they are those 3 to 5.5 Å from the metal, which screens them more than it would a thick film, and so unevenly that this zero is uncertain by a few tenths of an eV. A shift's initial-state part is that of the core's Kohn–Sham level in the ground state, and its final-state part is the rest, which comes from how the hole is screened. Each binding energy is calculated as a difference from the same line in a gas, and put on an absolute scale by the measured F 1s at 694.23 eV in HF (as given in Huang, J. Chem. Theory Comput., 20, 7990, 2024), Ti 2p₃/₂ at 465.4 eV in TiCl₄ (as given in Kahk, Faraday Discuss., 236, 364, 2022) and O 1s at 539.9 eV in H₂O (as given in Huang, J. Chem. Theory Comput., 20, 7990, 2024). A shift uses no measured value. Bader charges are our DFT code's, in r²SCAN, without the hole. Atoms keep their numbers in the clean stack. A depth counts from the plane that divides two layers, which an interface's own atoms can lie on either side of. Added atoms follow the last. A change is an atom's binding energy with the defect, less its own in the clean stack. Places in Å count from the defect's centre, with z across the layers.", "mean_lines_of_the_clean_stack": [{"line": "Ti 2p", "layer": "electrode", "inner_atoms": 40, "of_which_a_hole_counts_in_the_mean": 1, "shift_eV": "the zero", "Ti 2p₃/₂ binding energy from the Fermi level, eV": {"r²SCAN": 455.11, "LAK": 454.98, "PBEsol": 455.56}, "standard_deviation_of_their_initial_state_shifts_in_PBEsol_eV": 0.06}, {"line": "Zr 3d", "layer": "orthorhombic Hf₀.₅Zr₀.₅O₂", "inner_atoms": 12, "of_which_a_hole_counts_in_the_mean": 0, "shift_eV": "the zero", "standard_deviation_of_their_initial_state_shifts_in_PBEsol_eV": 0.06}, {"line": "O 1s", "layer": "orthorhombic Hf₀.₅Zr₀.₅O₂", "inner_atoms": 48, "of_which_a_hole_counts_in_the_mean": 2, "shift_eV": "the zero", "O 1s binding energy from the Fermi level, eV": {"r²SCAN": 531.57, "LAK": 531.51, "PBEsol": 531.63}, "standard_deviation_of_their_initial_state_shifts_in_PBEsol_eV": 0.22, "part of the line that is screening by the other layers, in the continuum model, eV": -0.34}], "the_same_atoms_in_the_clean_stack": [{"atom": "Zr160", "place": "2.6 Å into the orthorhombic Hf₀.₅Zr₀.₅O₂ from the electrode's outer plane at interface 1", "bonds_angstrom": {"O174": 2.1, "O184": 2.189, "O169": 2.199, "O183": 2.2, "O147": 2.274, "O148": 2.356}, "bader_charge": 2.05, "Zr 3d binding energy from the Fermi level, less that of gaseous ZrF₄ from the vacuum, eV": {"r²SCAN": -9.72, "LAK": -9.71, "PBEsol": -9.53}, "its_gain_of_electrons_with_the_hole_in_r²SCAN": 1.07}, {"atom": "Ti132", "place": "in the electrode's outer plane at interface 1", "bonds_angstrom": {"O143": 1.99, "N115": 2.058, "N112": 2.058, "N111": 2.083, "O147": 2.188}, "bader_charge": 1.54, "Ti 2p shift, eV": {"r²SCAN": -0.32, "LAK": -0.3, "PBEsol": -0.35}, "parts_of_PBEsol's_shift_eV": {"initial_state": -0.38, "final_state": 0.03}, "Ti 2p₃/₂ binding energy from the Fermi level, eV": {"r²SCAN": 454.8, "LAK": 454.69, "PBEsol": 455.22}}, {"atom": "O169", "place": "3.6 Å into the orthorhombic Hf₀.₅Zr₀.₅O₂ from the electrode's outer plane at interface 1", "bonds_angstrom": {"Hf193": 2.11, "Hf192": 2.18, "Zr160": 2.199, "Zr153": 2.304}, "bader_charge": -1.36}], "with_the_defect": [{"place": "1.1 Å outside the electrode's outer plane at interface 1", "new_bonds_angstrom": {"Ti131–F357": 2.2, "Ti132–F357": 2.22, "Ti135–F357": 2.24, "Zr160–F357": 2.16}, "atoms_with_a_hole": [{"atom": "F357", "which": "added", "place": "1.1 Å outside the electrode's outer plane at interface 1", "bonds_angstrom": {"Zr160": 2.159, "Ti131": 2.204, "Ti132": 2.216, "Ti135": 2.242}, "bader_charge": -0.84, "F 1s binding energy from the Fermi level, eV": {"r²SCAN": 687.07, "LAK": 687.24, "PBEsol": 686.8}}, {"atom": "Zr160", "which": "bonded to the added F", "place": "2.8 Å into the orthorhombic Hf₀.₅Zr₀.₅O₂ from the electrode's outer plane at interface 1", "bonds_angstrom": {"O184": 2.068, "O174": 2.101, "O183": 2.128, "F357": 2.159, "O169": 2.177, "O147": 2.243, "O148": 2.312}, "bader_charge": 2.61, "Zr 3d binding energy from the Fermi level, less that of gaseous ZrF₄ from the vacuum, eV": {"r²SCAN": -9.2, "LAK": -9.17, "PBEsol": -9.1}, "its_gain_of_electrons_with_the_hole_in_r²SCAN": 1.22, "change_eV": {"r²SCAN": 0.52, "LAK": 0.54, "PBEsol": 0.43}, "parts_of_PBEsol's_change_eV": {"initial_state": 0.45, "final_state": -0.02}}, {"atom": "Ti132", "which": "bonded to the added F", "place": "in the electrode's outer plane at interface 1", "bonds_angstrom": {"O143": 1.971, "N112": 1.986, "N115": 2.064, "N111": 2.099, "O147": 2.215, "F357": 2.216}, "bader_charge": 1.78, "Ti 2p shift, eV": {"r²SCAN": -0.23, "LAK": -0.25, "PBEsol": -0.23}, "parts_of_PBEsol's_shift_eV": {"initial_state": -0.21, "final_state": -0.02}, "Ti 2p₃/₂ binding energy from the Fermi level, eV": {"r²SCAN": 454.88, "LAK": 454.74, "PBEsol": 455.34}, "change_eV": {"r²SCAN": 0.08, "LAK": 0.05, "PBEsol": 0.12}, "parts_of_PBEsol's_change_eV": {"initial_state": 0.17, "final_state": -0.05}}, {"atom": "O169", "which": "3.3 Å from the defect's centre", "place": "3.6 Å into the orthorhombic Hf₀.₅Zr₀.₅O₂ from the electrode's outer plane at interface 1", "bonds_angstrom": {"Hf193": 2.119, "Zr160": 2.177, "Hf192": 2.204, "Zr153": 2.305}, "bader_charge": -1.36}], "near_atoms_angstrom": {"F357": [0.0, 0.0, 0.0], "Zr160": [1.05, 0.79, 1.71], "Ti131": [-1.6, -0.93, -1.2], "Ti132": [0.08, 1.86, -1.2], "Ti135": [1.61, -1.05, -1.15], "O174": [-0.42, -0.48, 2.52], "O148": [2.7, -0.08, 0.34], "N111": [-1.44, 0.85, -2.23], "N115": [1.54, 0.8, -2.22], "N110": [0.03, -1.76, -2.27], "O143": [-1.29, 2.59, 0.01], "O141": [-1.33, -2.59, -0.05], "O144": [-2.92, -0.18, 0.3], "O147": [1.57, 2.47, 0.32], "O145": [1.56, -2.78, 0.3], "O169": [-0.47, 2.09, 2.57], "Ti93": [0.05, -0.07, -3.45]}, "PBEsol's initial-state changes of the near atoms' lines, with no hole, eV": {"Zr160 3d": 0.45, "Ti131 2p": 0.03, "Ti132 2p": 0.17, "Ti135 2p": 0.17, "O174 1s": -0.05, "O148 1s": -0.09, "N111 1s": -0.01, "N115 1s": -0.01, "N110 1s": 0.01, "O143 1s": 0.02, "O141 1s": 0.03, "O144 1s": 0.0, "O147 1s": 0.03, "O145 1s": 0.06, "O169 1s": 0.05, "Ti93 2p": 0.02}}], "agreement_of_the_functionals_on_the_changes": {"margin": 0.1, "all methods": {"on_each_atom's_sign": {"agree": 1, "disagree": 0, "too_close_to_tell": 1}, "on_each_pair's_order": {"agree": 1, "disagree": 0}}, "LAK against r²SCAN": {"on_each_atom's_sign": {"agree": 1, "disagree": 0, "too_close_to_tell": 1}, "on_each_pair's_order": {"agree": 1, "disagree": 0}, "mean_difference": -0.005, "mean_absolute_difference_as_percent_of_the_mean_size": 8.3, "mean_absolute_difference_in_changes_between_atoms_as_percent_of_their_mean_size": 11.4}, "PBEsol against r²SCAN": {"on_each_atom's_sign": {"agree": 1, "disagree": 0, "too_close_to_tell": 1}, "on_each_pair's_order": {"agree": 1, "disagree": 0}, "mean_difference": -0.025, "mean_absolute_difference_as_percent_of_the_mean_size": 21.7, "mean_absolute_difference_in_changes_between_atoms_as_percent_of_their_mean_size": 29.5}}, "median minutes for one hole on 32 CPUs, with each functional starting from the last one's orbitals": {"PBEsol": 23.8, "r²SCAN": 23.9, "LAK": 27.3}, "run_times": ["single points of the ground state in VASP, in PBEsol, then r²SCAN, then LAK, 2 runs (356 to 357 atoms): 4,273 to 5,286 s each on 32 vCPUs (AMD EPYC).", "single points with a core hole in VASP, in PBEsol, then r²SCAN, then LAK, 14 runs (356 to 357 atoms): 2,787 to 8,240 s each on 32 vCPUs (AMD EPYC, Intel Xeon)."]}